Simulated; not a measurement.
{"formula": "ScPdAl", "space_group": "Pnma", "property": "relaxed structure and formation energy", "method": {"name": "r²SCAN", "program": "dft", "known_error": "On alloys and other crystals with few anions or none in our tests, it missed measured formation enthalpies by 0.05 eV per atom and volumes by 1.5% on average. Its competing phases and elements may have used any of our builds. Put on one zero, their energies agreed within 0.13 meV per atom in nine of ten, but about one magnetic run in fifty ended in another state."}, "notes": ["A learned potential took the relaxation's first steps, and DFT finished it. No distortion of lower symmetry was looked for, except any that an order of spins or orbitals brings, so the crystal may be unstable against one.", "The hull is built from a list of measured and predicted phases of these elements, in the same method. Most of those were relaxed by a learned potential and then loosely by DFT, which in a few left the potential's cell as it was.", "In our tests the cohesive energies of 22 transition metals missed by 0.4 eV per atom on average, and a compound carries its elements' errors in proportion.", "The states at the Fermi level are averaged over about 0.1 eV.", "The formation energy is relative to hcp Sc (ferromagnetic in r²SCAN, unlike the real metal; the moments lower that metal by about 40 meV per Sc atom), fcc Pd (ferromagnetic in r²SCAN, unlike the real metal; the moments lower that metal by about 10 meV per Pd atom) and fcc Al."], "structure": {"cell": {"a": 6.467, "b": 4.326, "c": 7.534}, "sites": [["Sc", "4c", 0.0281, 0.25, 0.1839], ["Pd", "4c", 0.2616, 0.25, 0.8851], ["Al", "4c", 0.1497, 0.25, 0.5618]], "relaxed_in": "r²SCAN", "before_relaxation": {"source": "a calculated one from the Alexandria database", "space_group": "Pnma", "cell": {"a": 6.449, "b": 4.364, "c": 7.587}, "sites": [["Sc", "4c", 0.0278, 0.25, 0.1865], ["Pd", "4c", 0.2611, 0.25, 0.8865], ["Al", "4c", 0.1547, 0.25, 0.5622]]}}, "values": {"formation_energy_eV_per_atom": -0.893, "energy_above_hull_meV_per_atom": 0, "cohesive_energy_eV_per_atom": 4.8, "band_gap_eV": 0.0, "states_at_fermi_level_per_eV_per_atom": 0.45, "unenhanced_sommerfeld_coefficient_mJ_per_K2_per_mol_of_atoms": 1.05, "density_g_per_cm3": 5.62, "volume_Å3_per_atom": 17.57, "magnetic_order": "none", "dimensions_of_bonding": 3, "is_polar": false, "nearest_neighbours_Å": {"Pd–Al": 2.54, "Sc–Pd": 2.71}, "neighbours": {"Sc": "5 Pd (1 at 2.71, 2 at 2.91 and 2 at 2.97 Å), 6 Al at 2.95 to 3.14 Å and 4 Sc (2 at 3.38 and 2 at 3.53 Å)", "Pd": "4 Al (2 at 2.54 and 2 at 2.60 Å) and 5 Sc (1 at 2.71, 2 at 2.91 and 2 at 2.97 Å)", "Al": "4 Pd (2 at 2.54 and 2 at 2.60 Å), 6 Sc at 2.95 to 3.14 Å and 2 Al at 3.05 Å"}, "shortest_distances_of_other_pairs_Å": {"Pd–Pd": 3.82}, "lowest_mixture_of_other_formulas": [{"formula": "Sc6Pd5Al7", "space_group": "P6_3/mcm", "share_of_atoms": 0.75, "formation_energy_eV_per_atom": -0.864, "structure_is_by_analogy": true}, {"formula": "ScPd2Al", "space_group": "Fm-3m", "share_of_atoms": 0.167, "formation_energy_eV_per_atom": -0.965, "structure_is_from": "the Materials Project"}, {"formula": "ScPd", "space_group": "Pm-3m", "share_of_atoms": 0.083, "formation_energy_eV_per_atom": -0.908, "structure_is_from": "the Materials Project"}], "energy_above_that_mixture_meV_per_atom": -9}, "notes_on_the_results": {"notes": ["Another structure of this formula, one built by analogy with a form of LuPdAl, in space group P-62m, lies 18 meV per atom above the crystal.", "The relaxed crystal is itself among the listed phases, one built by analogy with a form of ScPdGa.", "No lower state came from starting with parallel or opposed spins."]}, "run_times": {"relaxation_and_ground_state": ["The learned potential PET-MAD, first guess at the structure, which DFT may not use (12 atoms): 14 s on 4 vCPUs (AMD EPYC).", "r²SCAN single point, 9 runs (12 atoms): from 13 s (54 k-points, spin-polarised) to 28 s (420 k-points) on 4 vCPUs (AMD EPYC), summing to 2.9 min.", "r²SCAN single point, 3 runs (spin-polarised, light settings): from 9 s (12 atoms, 144 k-points) to 15 s (24 atoms, 80 k-points) on 16 vCPUs (AMD EPYC), summing to 38 s.", "r²SCAN relaxation (12 atoms, 200 k-points, 5 steps): 13 s on 16 vCPUs (AMD EPYC).", "r²SCAN single point with band energies (12 atoms, 224 k-points, bands at 210 k-points): 13 s on 16 vCPUs (AMD EPYC).", "Together these used 30 vCPU-minutes."]}}